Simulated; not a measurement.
{"formula": "NbFe2Pd", "space_group": "P4/mmm", "property": "magnetic ground state among collinear orders", "method": {"name": "r²SCAN", "program": "dft", "known_error": "On metals of V to Ni other than oxides and halides in our tests, it told rightly whether a magnet has a net moment or is an antiferromagnet in 82 of 96, made strong magnets' net moments 14% too large on average, and gave moments to 13 of 22 that have no magnetic order. Its competing phases and elements may have used any of our builds. Put on one zero, their energies agreed within 0.13 meV per atom in nine of ten, but about one magnetic run in fifty ended in another state."}, "notes": ["The moments are spins alone, and a site's is that within a sphere whose radius is about 0.4 of its atom's shortest bond.", "Moments that are too large can reverse the polarisation's sign, as they do in iron.", "r²SCAN puts the magnetic metals Cr, Fe and Co too low in energy beside many of their compounds, so one that has been made can seem unstable, most of all where that element is among its competing phases.", "In our tests r²SCAN made most magnetic metals' net moments too large, a few by over half. A weak moment can be several times too large, and even a large one may not be real."], "caution": "Some of these results are doubtful; see the notes after them.", "values": {"magnetic_order": "ferrimagnetic", "kind_of_order_is_decided_in_this_method": true, "net_moment_μB_per_formula_unit": 2.87, "magnetisation_T": 0.61, "site_moments_μB": {"Nb": -0.94, "Fe": 2.28, "Pd": -0.1}, "spin_polarisation_at_fermi_level_percent": -90, "list_of_orders": [{"order": "the ground state's order (spins opposed in all of the Fe–Nb pairs at 2.68 Å, none of the Fe–Fe pairs at 2.73 Å and none at 3.72 Å)", "energy_meV_per_magnetic_atom": 0}, {"order": "spins opposed in half of the Fe–Fe pairs at 2.73 Å and none at 3.72 Å (no moment on Nb)", "energy_meV_per_magnetic_atom": 111}, {"order": "spins opposed in all of the Fe–Fe pairs at 2.73 Å and none at 3.72 Å (no moment on Nb)", "energy_meV_per_magnetic_atom": 124}]}, "structure": {"cell": {"a": 3.851, "c": 3.726}, "sites": [["Nb", "1a", 0, 0, 0], ["Fe", "2e", 0, 0.5, 0.5], ["Pd", "1c", 0.5, 0.5, 0]], "relaxed_in": "r²SCAN", "starting_structure": "a calculated one from the Alexandria database"}, "ground_state": {"method": "r²SCAN", "program": "dft", "energy_above_hull_meV_per_atom": 181}, "notes_on_the_results": {"notes": ["By their coarse meshes of k-points, the list's energies can be several meV off.", "The polarisation is averaged over about 0.1 eV, and is negative since it favours the minority spin.", "This is the lowest state found from 13 collinear starts. The list's distances and energies, per Fe, are from rougher runs with fewer k-points, on the structure relaxed from parallel spins. Some spins of a parallel start turned over by themselves, so there is no relaxed parallel state to compare with. The list leaves out further states, from +149 up."]}}